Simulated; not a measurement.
{"formula": "BiGaO2S", "space_group": "P4mm", "property": "elastic stiffness", "method": {"name": "r²SCAN, from the stresses under strains of about 1% with the atoms relaxed, at 0 K", "program": "dft", "known_error": "In our tests of r²SCAN on semiconductors and insulators without moments, the bulk modulus was typically 6% from the measured one (167 crystals), and the shear modulus 4%, mostly too high (57)."}, "notes": ["The constants are the independent ones, in Voigt's notation, with x along a and y in the plane of a and b.", "The first three moduli are a polycrystal's, as Hill's means of Reuss's and Voigt's bounds, and they give the sound speeds and the Debye temperature. The hydrostatic bulk modulus is a single crystal's, in the limit of zero pressure. The minimum conductivity is Cahill's estimate of what vibrations alone would carry in the same solid fully disordered, at high temperature, and isn't the crystal's.", "An elastically stable crystal can still have unstable vibrations.", "The values leave out spin–orbit coupling."], "caution": "The crystal's structure or ground state is in some doubt; see the notes after the results.", "structure": {"cell": {"a": 3.781, "c": 5.647}, "sites": [["Bi", "1a", 0, 0, 0], ["Ga", "1b", 0.5, 0.5, 0.3658], ["O", "2c", 0.5, 0, 0.246], ["S", "1b", 0.5, 0.5, 0.7605]], "relaxed_in": "r²SCAN", "starting_structure": "a calculated one from the Open Quantum Materials Database"}, "values": {"bulk_modulus_GPa": 108, "shear_modulus_GPa": 45.4, "young_modulus_GPa": 120, "poisson_ratio": 0.32, "elastically_stable": true, "elastic_constants_GPa": {"C11": 185, "C12": 122, "C13": 61.7, "C33": 145, "C44": 30.0, "C66": 106}, "density_g_per_cm3": 7.05, "hydrostatic_bulk_modulus_GPa": 105, "bulk_modulus_bounds_GPa": [105, 112], "shear_modulus_bounds_GPa": [39.8, 51.1], "universal_anisotropy_index": 1.5, "bulk_over_shear_modulus": 2.39, "young_moduli_along_x_y_z_GPa": [101, 101, 120], "linear_compressibilities_along_x_y_z_per_TPa": [2.26, 2.26, 4.99], "longitudinal_sound_speed_km_per_s": 4.9, "transverse_sound_speed_km_per_s": 2.54, "mean_sound_speed_km_per_s": 2.84, "debye_temperature_K": 335, "minimum_lattice_thermal_conductivity_W_per_m_K": 0.87}, "ground_state": {"method": "r²SCAN", "program": "dft", "energy_above_hull_meV_per_atom": 73, "magnetic_order": "none"}, "notes_on_the_results": {"notes": ["The remaining notes are on the crystal's structure and ground state.", "Spin–orbit coupling narrows the gap in r²SCAN little, if at all. In our tests on such compounds of Pb, Bi or Po, that gap was typically 20 to 30% narrower than HSE06's, which may itself be too wide."]}, "run_times": {"this_property": ["r²SCAN relaxation in a fixed cell for the elastic constants, 5 runs (5 atoms, 216 k-points): from 9 s (1 step) to 29 s (6 steps) on 4 vCPUs (Intel Xeon), summing to 1.7 min."]}}